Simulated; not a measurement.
{"formula": "Ta8W2Mo", "space_group": "C2/m", "property": "relaxed structure and formation energy", "method": {"name": "r²SCAN", "program": "dft", "known_error": "On alloys and other crystals with few anions or none in our tests, it missed measured formation enthalpies by 0.05 eV per atom and volumes by 1.5% on average. Its competing phases and elements may have used any of our builds. Put on one zero, their energies agreed within 0.13 meV per atom in nine of ten, but about one magnetic run in fifty ended in another state."}, "notes": ["A learned potential took the relaxation's first steps, and DFT finished it. No distortion of lower symmetry was looked for, except any that an order of spins or orbitals brings, so the crystal may be unstable against one.", "The values with spin–orbit coupling rest on a further run, with no atom moved. All the others leave it out.", "The hull is built from a list of measured and predicted phases of these elements, in the same method. Most of those were relaxed by a learned potential and then loosely by DFT, which in a few left the potential's cell as it was.", "In our tests the cohesive energies of 22 transition metals missed by 0.4 eV per atom on average, and a compound carries its elements' errors in proportion.", "The states at the Fermi level are averaged over about 0.1 eV.", "A label such as Ta1 counts that element's sites, in the structure's order.", "The formation energy is relative to bcc Ta, bcc W and bcc Mo.", "Our list of phases has no other structure of this formula, so none was compared."], "values": {"formation_energy_eV_per_atom": -0.083, "energy_above_hull_meV_per_atom": 8, "cohesive_energy_eV_per_atom": 7.83, "band_gap_eV": 0.0, "states_at_fermi_level_per_eV_per_atom": 0.83, "unenhanced_sommerfeld_coefficient_mJ_per_K2_per_mol_of_atoms": 1.95, "density_g_per_cm3": 16.63, "volume_Å3_per_atom": 17.35, "magnetic_order": "none", "formation_energy_with_spin_orbit_eV_per_atom": -0.082, "band_gap_with_spin_orbit_eV": 0.0, "states_at_fermi_level_with_spin_orbit_per_eV_per_atom": 0.85, "dimensions_of_bonding": 3, "is_polar": false, "nearest_neighbours_Å": {"Ta–W": 2.71, "Ta–Mo": 2.74}, "neighbours": {"Ta1": "3 W (1 at 2.78 and 2 at 2.81 Å), 1 Mo at 2.80 Å and 10 Ta at 2.88 to 3.29 Å", "Ta2": "1 Mo at 2.74 Å, 3 W (1 at 2.76 and 2 at 3.32 Å) and 10 Ta at 2.81 to 3.29 Å", "Ta3": "3 W (1 at 2.79 and 2 at 2.84 Å), 2 Mo at 2.84 Å and 9 Ta at 2.87 to 3.28 Å", "Ta4": "2 W at 2.71 and 3.28 Å, 10 Ta at 2.78 to 3.25 Å and 2 Mo at 3.31 Å", "W": "11 Ta (8 at 2.71 to 2.84 and 3 at 3.28 to 3.32 Å), 2 W at 3.28 Å and 1 Mo at 3.28 Å", "Mo": "12 Ta (8 at 2.74 to 2.84 and 4 at 3.31 Å) and 2 W at 3.28 Å"}, "lowest_mixture_of_other_formulas": [{"formula": "Ta3W", "space_group": "Immm", "share_of_atoms": 0.545, "formation_energy_eV_per_atom": -0.064, "structure_is_from": "Alexandria"}, {"formula": "Ta5Mo2", "space_group": "C2/m", "share_of_atoms": 0.318, "formation_energy_eV_per_atom": -0.141, "structure_is_from": "Alexandria"}, {"formula": "Ta2W", "space_group": "I4/mmm", "share_of_atoms": 0.136, "formation_energy_eV_per_atom": -0.079, "structure_is_from": "Alexandria"}], "energy_above_that_mixture_meV_per_atom": 8}, "structure": {"cell": {"a": 13.386, "b": 4.634, "c": 7.085, "beta": 119.74}, "sites": [["Ta", "4i", 0.0941, 0, 0.452], ["Ta", "4i", 0.18, 0, 0.9192], ["Ta", "4i", 0.3636, 0, 0.8137], ["Ta", "4i", 0.4494, 0, 0.275], ["W", "4i", 0.2749, 0, 0.3651], ["Mo", "2a", 0, 0, 0]], "relaxed_in": "r²SCAN", "before_relaxation": {"source": "a calculated one from the Alexandria database", "space_group": "C2/m", "cell": {"a": 13.462, "b": 4.648, "c": 7.111, "beta": 119.64}, "sites": [["Ta", "4i", 0.0938, 0, 0.4517], ["Ta", "4i", 0.1801, 0, 0.9184], ["Ta", "4i", 0.3636, 0, 0.8139], ["Ta", "4i", 0.45, 0, 0.2748], ["W", "4i", 0.2748, 0, 0.365], ["Mo", "2a", 0, 0, 0]]}}, "notes_on_the_results": {"notes": ["The relaxed crystal is itself among the listed phases, one from Alexandria.", "No lower state came from starting with parallel or opposed spins."]}, "run_times": {"relaxation_and_ground_state": ["The learned potential PET-MAD, first guess at the structure, which DFT may not use (11 atoms): 16 s on 4 vCPUs (Intel Xeon).", "r²SCAN single point, 2 runs (11 atoms): 14 s (200 k-points, light settings) and 16 s (48 k-points, spin-polarised) on 4 vCPUs (AMD EPYC).", "r²SCAN single point, 10 runs (11 atoms): from 9 s to 20 s (both of those: 200 k-points, spin-polarised, light settings) on 16 vCPUs (AMD EPYC), summing to 2.1 min.", "r²SCAN relaxation, 2 runs (11 atoms): 16 s (192 k-points, 6 steps) and 20 s (525 k-points, 5 steps) on 16 vCPUs (AMD EPYC).", "r²SCAN single point with band energies (11 atoms, 240 k-points, bands at 296 k-points): 20 s on 16 vCPUs (AMD EPYC).", "r²SCAN single point with density of states (11 atoms, 108 k-points, 864-point k-mesh for the density of states): 12 s on 16 vCPUs (AMD EPYC).", "r²SCAN+SOC single point with density of states (11 atoms, 108 k-points, 864-point k-mesh for the density of states): 53 s on 16 vCPUs (AMD EPYC).", "Together these used 70 vCPU-minutes."]}}